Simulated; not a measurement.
{"formula": "TiNbCu4", "space_group": "Immm", "property": "phonon-limited electrical resistivity", "method": {"name": "Harmonic phonons and their coupling to the electrons by linear response in r²SCAN, without spin–orbit coupling, and then the Boltzmann equation, whose result our own script scales to the converged plasma energy", "program": "dft", "known_error": "In our tests it gave 0.35 to 1.6 times the measured resistivities of 37 compounds, and typically 0.85 times."}, "notes": ["Its metals are perfectly ordered here, and a real alloy of them may not be. The resistivity is the ordered model's. Scattering by disorder is left out, and can far outweigh the phonons', so the disordered alloy's may be many times higher.", "The mesh of phonons stands for a supercell 11 Å wide. The electrons' smearing of 0.4 eV, with which the phonons were calculated, can hide a weak charge-density wave. For the sums over the Fermi surface, the phonons and their coupling were interpolated onto a much denser mesh.", "The resistivity that is given without an axis is the inverse of the conductivity's mean over directions, the mean free path is a mean too, and the plasma energy a root mean square.", "In our tests on 20 superconductors, λ in r²SCAN was typically 1.5 times the value inferred from experiment."], "caution": "Some of these results are doubtful; see the notes after them.", "values": {"resistivity_300K_microohm_cm": 21, "resistivity_by_axis_300K_microohm_cm": {"a": 29, "b": 13, "c": 31}, "resistivity_rise_300K_percent_per_K": 0.37, "resistivity_77K_microohm_cm": 2.6, "resistivity_of_8nm_wire_along_best_of_three_axes_300K_microohm_cm": 17, "current_weighted_mean_free_path_300K_nm": 6.9, "drude_lifetime_300K_fs": 12, "electronic_thermal_conductivity_by_wiedemann_franz_300K_W_per_m_K": 35, "plasma_energy_eV": 4.5, "plasma_energy_by_axis_eV": {"a": 3.5, "b": 6.0, "c": 3.4}, "root_mean_square_fermi_speed_1e6_m_per_s": 0.5, "states_of_both_spins_at_fermi_level_per_eV_per_atom": 0.41, "electron_phonon_coupling_lambda": 0.34, "transport_electron_phonon_coupling": 0.41, "phonon_energy_below_which_half_of_the_transport_coupling_lies_meV": 20, "phonon_energy_below_which_half_of_the_resistivity_at_77K_lies_meV": 18}, "structure": {"cell": {"a": 4.245, "b": 5.078, "c": 7.363}, "sites": [["Ti", "2a", 0, 0, 0], ["Nb", "2d", 0.5, 0, 0.5], ["Cu", "8l", 0, 0.2507, 0.3333]], "relaxed_in": "r²SCAN", "starting_structure": "a calculated one from the Alexandria database"}, "ground_state": {"method": "r²SCAN", "program": "dft", "energy_above_hull_meV_per_atom": 5, "magnetic_order": "none"}, "notes_on_the_results": {"notes": ["In μΩ cm, the resistivity is 1207 times the transport coupling, λ_tr, over the square of the plasma energy in eV, times 0.94 for how fully 300 K excites the phonons, and times 0.90 for the rest: the current favours the states that scatter least, and the bands change within kT of the Fermi level. The rise with temperature and the value at 77 K are by Ziman's formula, which at 77 K lay 10 to 80% above the full Boltzmann equation in our tests.", "The wire is a square one along b, the best of three directions at right angles, whose walls scatter every electron diffusely. Wires in other directions may differ: in our two tests on cubic metals, they gave up to 7% more in NiAl, and about twice as much in ReO₃.", "The mean free path isn't scaled to the converged plasma energy, and its convergence with the mesh for the Fermi surface wasn't checked. With an eighth of the points on the mesh for the Fermi surface, the resistivity comes out within 1%, and the wire's differs by 1%. The full mesh's density of states is within 3% of the converged one. The phonons' own mesh wasn't refined. At q = (0, 0.5, 0.5) and q = (0.5, 0, 0.5) in the reciprocal axes of the cell that is given, where a distortion would double the primitive cell, the phonons are merely interpolated, so an instability there could be missed."]}, "run_times": {"this_property": ["r²SCAN single point, 2 runs (6 atoms): 7 s (128 k-points) and 19 s (1,152 k-points) on 4 vCPUs (Intel Xeon).", "r²SCAN relaxation (6 atoms, 576 k-points, 2 steps): 7 s on 16 vCPUs (Intel Xeon).", "r²SCAN DFPT electron–phonon coupling with its ground state, Boltzmann resistivity and Eliashberg equations (6 atoms, 432 k-points, 16-point q-mesh, 8,192-point fine k- and q-mesh): 4.4 h on 60 vCPUs (Intel Xeon).", "Together these used 262 vCPU-hours."]}}